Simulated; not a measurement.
{"material": "PbSnO₃/Sr₀.₅Pb₀.₅SnO₃ on PbSnO₃(001)", "family": "junctions of perovskite oxides", "design": {"substrate": "PbSnO3", "face": "001", "first": "PbSnO3", "second": "Sr0.5Pb0.5SnO3"}, "junction": "PbSnO₃/Sr₀.₅Pb₀.₅SnO₃ on PbSnO₃(001)", "structure": "perovskite", "substrate": "PbSnO₃", "face": "(001)", "method": {"program": "dft", "version": "0.2.0 for most permittivities and relaxations of superlattices", "settings": "PAW at 520 eV. Each layer is relaxed in r²SCAN as a strained bulk crystal. Its band edges are those of a dielectric-dependent hybrid, which is PBE0 with its share of exact exchange set once to the inverse of the layer's electronic permittivity in r²SCAN. r²SCAN adds the shifts from a finer k-mesh and from spin–orbit coupling. The potentials at the atoms of an r²SCAN superlattice line up the two layers, whose middles are held while the interfaces relax, and the barriers are the mean of its two interfaces'."}, "check_against_measurements": {"summary": "The barrier for holes was compared with five measured junctions (Schafranek et al., 2011; Treske et al., 2015; Baniecki et al., 2017; Kim et al., 2019; Hoffmann et al., 2026), which are too few for a verdict. Two of the five are photoemission values that their authors think 0.3 and 0.4 eV too small, and two more junctions were left out since laboratories disagree. Its mean error was 0.58 eV in a value, more than the measured values' mean size of 0.34 eV, and 0.43 eV in a change between two junctions, which beats predicting no change (0.73 eV) only through one of the five. Two barriers calculated as 1.1 eV were measured as 0.16 and 0.30 eV, and one calculated as −0.54 eV as 0.15 eV. HSE06, which hadn't been chosen beforehand, did better on the same five, with 0.37 eV in a value and 0.16 eV in a change. The barrier for electrons did worse than predicting no change, with a mean error of 1.2 eV on six junctions, whose values were derived from valence offsets and gaps, or from tunnelling fits that their authors call underestimates (Kim et al., 2017 and 2019; Cho et al., 2021). Alloys and the gaps are unchecked.", "properties": {"barrier for holes": {"bar": "missed, with too few cases, an error in a change of 0.43 eV, against a bar of 0.35 and 0.73 for predicting no change, and an error in a value of 0.58 eV, against a bar of 0.17", "least_change_taken_as_resolved": "0.75 eV"}}, "failed": {"barrier for electrons": "an error in a change of 0.83 eV, against a bar of 0.13 and 0.27 for predicting no change"}}, "warnings": "An alloy is one small ordered cell, the interfaces are undoped, and the atoms don't vibrate. Whether a layer could be grown, or would relax its strain, separate or take another structure, is untested. Each bulk layer keeps a centre of inversion, so a ferroelectric is calculated unpolarised. The superlattice's free planes can polarise. In five junctions with a titanate, barring their moves in the plane changed the r²SCAN line-up by up to 0.05 eV. Relaxed in the DFT code's r²SCAN, eleven alloys' lattice constants lay from 0.1% below to 0.8% above the interpolated ones, so an alloy's strains can be out by that much. Two B cations in equal amounts are in rock-salt order, whose gap may be far from a random alloy's. The layers share an AO plane at one interface and a BO₂ plane at the other, and the barriers are the mean of the two. Those planes leave no charge even where the cations' valences differ, so any electron gas is left out.", "definitions": "The barrier for electrons is the second layer's conduction edge less the first's, and that for holes is the first's valence edge less the second's. Of the four methods, the last is the result, and the only one that the check against measurements speaks of. The substrate only sets the lattice in the plane. Strain is positive under tension, against a lattice that in an alloy is interpolated linearly between calculated ones.", "barriers_from_the_first_layer_into_the_second_eV": {"r²SCAN": {"electrons": 0.022, "holes": -0.012}, "HSE06": {"electrons": 0.0, "holes": 0.005}, "dielectric-dependent hybrid": {"electrons": 0.092, "holes": 0.163}, "that hybrid with spin–orbit coupling": {"electrons": 0.114, "holes": 0.147}}, "calculated_alignment": "straddling (type I)", "layers": [{"material": "PbSnO₃", "is_an_ordered_model_of_an_alloy": false, "strains_along_the_cell_vectors_in_the_plane_percent": [0.0, 0.0], "principal_strains_in_the_plane_percent": [0.0, 0.0], "strain_along_the_growth_percent": -0.24, "mean_bonds_A": {"Sn–O": 2.066}, "mean_B_O_B_angles_degrees": {"in the plane": 160.4, "across the plane": 159.3}, "electronic_permittivity_r2scan": 5.58, "share_of_exact_exchange": 0.179, "orbitals_of_the_edges_r2scan": {"valence": {"O 2p": 0.794, "Pb 6s": 0.194, "Pb 6p": 0.005}, "conduction": {"O 2s": 0.125, "O 2p": 0.263, "Sn 5s": 0.56, "Pb 6s": 0.045, "Pb 6p": 0.006}}, "gap_eV": {"r²SCAN": 2.191, "HSE06": 2.878, "dielectric-dependent hybrid": 3.022, "that hybrid with spin–orbit coupling": 3.003}, "structure_before_relaxing_A": {"symbols": ["O", "O", "O", "O", "O", "O", "O", "O", "O", "O", "O", "O", "Sn", "Sn", "Sn", "Sn", "Pb", "Pb", "Pb", "Pb"], "cell": [[5.759, 0.0, 0.0], [0.0, 5.759, 0.0], [0.0, 0.0, 8.144]], "positions": [[1.295775, 1.583725, -0.203611], [4.175275, 1.295775, 0.203611], [1.583725, 4.463225, -0.203611], [4.463225, 4.175275, 0.203611], [0.287934, 0.0, 2.036], [2.591566, 2.8795, 2.036], [1.295775, 1.583725, 4.275611], [4.175275, 1.295775, 3.868389], [1.583725, 4.463225, 4.275611], [4.463225, 4.175275, 3.868389], [-0.287934, 0.0, 6.108], [3.167434, 2.8795, 6.108], [0.0, 0.0, 0.0], [2.8795, 2.8795, 0.0], [0.0, 0.0, 4.072], [2.8795, 2.8795, 4.072], [2.8795, 0.0, 2.036], [0.0, 2.8795, 2.036], [2.8795, 0.0, 6.108], [0.0, 2.8795, 6.108]]}, "structure_after_relaxing_A": {"symbols": ["O", "O", "O", "O", "O", "O", "O", "O", "O", "O", "O", "O", "Sn", "Sn", "Sn", "Sn", "Pb", "Pb", "Pb", "Pb"], "cell": [[5.759, 0.0, 0.0], [0.0, 5.759, 0.0], [0.0, 0.0, 8.124748]], "positions": [[1.300225, 1.57681, 7.831419], [4.179725, 1.30269, 0.293329], [1.579275, 4.45631, 7.831419], [4.458775, 4.18219, 0.293329], [0.369822, 0.029134, 2.031187], [2.509678, 2.908634, 2.031187], [1.300225, 1.57681, 4.355703], [4.179725, 1.30269, 3.769045], [1.579275, 4.45631, 4.355703], [4.458775, 4.18219, 3.769045], [5.389178, -0.029134, 6.093561], [3.249322, 2.850366, 6.093561], [0.0, -0.0, 0.0], [2.8795, 2.8795, 0.0], [0.0, -0.0, 4.062374], [2.8795, 2.8795, 4.062374], [2.92934, -0.06949, 2.031187], [-0.04984, 2.81001, 2.031187], [2.82966, 0.06949, 6.093561], [0.04984, 2.94899, 6.093561]]}}, {"material": "Sr₀.₅Pb₀.₅SnO₃", "is_an_ordered_model_of_an_alloy": true, "strains_along_the_cell_vectors_in_the_plane_percent": [0.31, 0.31], "principal_strains_in_the_plane_percent": [0.31, 0.31], "strain_along_the_growth_percent": -0.35, "mean_bonds_A": {"Sn–O": 2.066}, "mean_B_O_B_angles_degrees": {"in the plane": 159.5, "across the plane": 158.2}, "electronic_permittivity_r2scan": 4.73, "share_of_exact_exchange": 0.211, "orbitals_of_the_edges_r2scan": {"valence": {"O 2p": 0.753, "Sn 5p": 0.008, "Pb 6s": 0.231}, "conduction": {"O 2s": 0.147, "O 2p": 0.263, "Sn 5s": 0.53, "Sr 5s": 0.016, "Pb 6s": 0.04}}, "gap_eV": {"r²SCAN": 2.201, "HSE06": 2.883, "dielectric-dependent hybrid": 3.277, "that hybrid with spin–orbit coupling": 3.263}, "structure_before_relaxing_A": {"symbols": ["O", "O", "O", "O", "O", "O", "O", "O", "O", "O", "O", "O", "Sn", "Sn", "Sn", "Sn", "Sr", "Pb", "Sr", "Pb"], "cell": [[5.759, 0.0, 0.0], [0.0, 5.759, 0.0], [0.0, 0.0, 8.103765]], "positions": [[1.295775, 1.583725, -0.202594], [4.175275, 1.295775, 0.202594], [1.583725, 4.463225, -0.202594], [4.463225, 4.175275, 0.202594], [0.28795, 0.0, 2.025941], [2.59155, 2.8795, 2.025941], [1.295775, 1.583725, 4.254476], [4.175275, 1.295775, 3.849288], [1.583725, 4.463225, 4.254476], [4.463225, 4.175275, 3.849288], [-0.28795, 0.0, 6.077824], [3.16745, 2.8795, 6.077824], [0.0, 0.0, 0.0], [2.8795, 2.8795, 0.0], [0.0, 0.0, 4.051882], [2.8795, 2.8795, 4.051882], [2.8795, 0.0, 2.025941], [0.0, 2.8795, 2.025941], [2.8795, 0.0, 6.077824], [0.0, 2.8795, 6.077824]]}, "structure_after_relaxing_A": {"symbols": ["O", "O", "O", "O", "O", "O", "O", "O", "O", "O", "O", "O", "Sn", "Sn", "Sn", "Sn", "Sr", "Pb", "Sr", "Pb"], "cell": [[5.759, 0.0, 0.0], [0.0, 5.759, 0.0], [0.0, 0.0, 8.090771]], "positions": [[1.303756, 1.574948, 7.773502], [4.138451, 1.263147, 0.266204], [1.620549, 4.495853, 7.824568], [4.455244, 4.184052, 0.317269], [0.389606, 0.061549, 2.022693], [2.498141, 2.929211, 2.022693], [1.303756, 1.574948, 4.362655], [4.138451, 1.263147, 3.779182], [1.620549, 4.495853, 4.311589], [4.455244, 4.184052, 3.728116], [5.369394, -0.061549, 6.068078], [3.260859, 2.829789, 6.068078], [0.0, -0.0, -0.0], [2.8795, 2.8795, -0.0], [0.0, -0.0, 4.045386], [2.8795, 2.8795, 4.045386], [2.904296, -0.128737, 2.022693], [-0.054525, 2.787568, 2.022693], [2.854704, 0.128737, 6.068078], [0.054525, 2.971432, 6.068078]]}}], "superlattice": {"thicknesses_A": {"PbSnO₃": 22.3, "Sr₀.₅Pb₀.₅SnO₃": 26.3}, "atoms_held": [1, 3, 6, 8, 11, 14, 17, 20, 23, 26, 29, 31, 34, 36, 39, 42, 45, 48, 51, 53, 56, 59, 63, 66, 70, 73, 76, 79, 82, 85, 89, 92, 95, 98, 102, 105, 108, 111, 115, 118], "structure_before_relaxing_A": {"symbols": ["O", "O", "O", "O", "O", "O", "O", "O", "O", "O", "O", "O", "O", "O", "O", "O", "O", "O", "O", "O", "O", "O", "O", "O", "O", "O", "O", "O", "O", "O", "O", "O", "O", "Sn", "Sn", "Sn", "Sn", "Sn", "Sn", "Sn", "Sn", "Sn", "Sn", "Sn", "Pb", "Pb", "Pb", "Pb", "Pb", "Pb", "Pb", "Pb", "Pb", "Pb", "Pb", "O", "O", "O", "O", "O", "O", "O", "O", "O", "O", "O", "O", "O", "O", "O", "O", "O", "O", "O", "O", "O", "O", "O", "O", "O", "O", "O", "O", "O", "O", "O", "O", "O", "O", "O", "O", "O", "O", "O", "Sn", "Sn", "Sn", "Sn", "Sn", "Sn", "Sn", "Sn", "Sn", "Sn", "Sn", "Sn", "Sn", "Sr", "Sr", "Sr", "Pb", "Pb", "Pb", "Sr", "Sr", "Sr", "Sr", "Pb", "Pb", "Pb"], "cell": [[5.759, 0.0, 0.0], [0.0, 5.759, 0.0], [0.0, 0.0, 48.638063]], "positions": [[1.300225, 1.57681, 48.344734], [1.300225, 1.57681, 7.831419], [1.300225, 1.57681, 15.956167], [4.179725, 1.30269, 8.418077], [4.179725, 1.30269, 16.542825], [1.579275, 4.45631, 48.344734], [1.579275, 4.45631, 7.831419], [1.579275, 4.45631, 15.956167], [4.458775, 4.18219, 8.418077], [4.458775, 4.18219, 16.542825], [0.369822, 0.029134, 2.031187], [0.369822, 0.029134, 10.155935], [0.369822, 0.029134, 18.280683], [2.509678, 2.908634, 2.031187], [2.509678, 2.908634, 10.155935], [2.509678, 2.908634, 18.280683], [1.300225, 1.57681, 4.355703], [1.300225, 1.57681, 12.480451], [1.300225, 1.57681, 20.605199], [4.179725, 1.30269, 3.769045], [4.179725, 1.30269, 11.893793], [4.179725, 1.30269, 20.018541], [1.579275, 4.45631, 4.355703], [1.579275, 4.45631, 12.480451], [1.579275, 4.45631, 20.605199], [4.458775, 4.18219, 3.769045], [4.458775, 4.18219, 11.893793], [4.458775, 4.18219, 20.018541], [5.389178, 5.729866, 6.093561], [5.389178, 5.729866, 14.218309], [3.249322, 2.850366, 6.093561], [3.249322, 2.850366, 14.218309], [3.249322, 2.850366, 22.343057], [0.0, 0.0, 0.0], [0.0, 0.0, 8.124748], [0.0, 0.0, 16.249496], [2.8795, 2.8795, 8.124748], [2.8795, 2.8795, 16.249496], [0.0, 0.0, 4.062374], [0.0, 0.0, 12.187122], [0.0, 0.0, 20.31187], [2.8795, 2.8795, 4.062374], [2.8795, 2.8795, 12.187122], [2.8795, 2.8795, 20.31187], [2.92934, 5.68951, 2.031187], [2.92934, 5.68951, 10.155935], [2.92934, 5.68951, 18.280683], [5.70916, 2.81001, 2.031187], [5.70916, 2.81001, 10.155935], [5.70916, 2.81001, 18.280683], [2.82966, 0.06949, 6.093561], [2.82966, 0.06949, 14.218309], [0.04984, 2.94899, 6.093561], [0.04984, 2.94899, 14.218309], [0.04984, 2.94899, 22.343057], [1.303756, 1.574948, 24.048481], [1.303756, 1.574948, 32.139252], [1.303756, 1.574948, 40.230023], [4.138451, 1.263147, 24.631954], [4.138451, 1.263147, 32.722725], [4.138451, 1.263147, 40.813496], [4.138451, 1.263147, 0.266204], [1.620549, 4.495853, 24.099547], [1.620549, 4.495853, 32.190318], [1.620549, 4.495853, 40.281089], [4.455244, 4.184052, 24.683019], [4.455244, 4.184052, 32.77379], [4.455244, 4.184052, 40.864561], [4.455244, 4.184052, 0.317269], [0.389606, 0.061549, 26.388443], [0.389606, 0.061549, 34.479214], [0.389606, 0.061549, 42.569985], [2.498141, 2.929211, 26.388443], [2.498141, 2.929211, 34.479214], [2.498141, 2.929211, 42.569985], [1.303756, 1.574948, 28.728405], [1.303756, 1.574948, 36.819176], [1.303756, 1.574948, 44.909947], [4.138451, 1.263147, 28.144932], [4.138451, 1.263147, 36.235703], [4.138451, 1.263147, 44.326474], [1.620549, 4.495853, 28.677339], [1.620549, 4.495853, 36.76811], [1.620549, 4.495853, 44.858881], [4.455244, 4.184052, 28.093866], [4.455244, 4.184052, 36.184637], [4.455244, 4.184052, 44.275408], [5.369394, 5.697451, 22.343057], [5.369394, 5.697451, 30.433828], [5.369394, 5.697451, 38.524599], [5.369394, 5.697451, 46.61537], [3.260859, 2.829789, 30.433828], [3.260859, 2.829789, 38.524599], [3.260859, 2.829789, 46.61537], [0.0, 0.0, 24.36575], [0.0, 0.0, 32.456521], [0.0, 0.0, 40.547292], [2.8795, 2.8795, 24.36575], [2.8795, 2.8795, 32.456521], [2.8795, 2.8795, 40.547292], [2.8795, 2.8795, -0.0], [0.0, 0.0, 28.411136], [0.0, 0.0, 36.501907], [0.0, 0.0, 44.592678], [2.8795, 2.8795, 28.411136], [2.8795, 2.8795, 36.501907], [2.8795, 2.8795, 44.592678], [2.904296, 5.630263, 26.388443], [2.904296, 5.630263, 34.479214], [2.904296, 5.630263, 42.569985], [5.704475, 2.787568, 26.388443], [5.704475, 2.787568, 34.479214], [5.704475, 2.787568, 42.569985], [2.854704, 0.128737, 22.343057], [2.854704, 0.128737, 30.433828], [2.854704, 0.128737, 38.524599], [2.854704, 0.128737, 46.61537], [0.054525, 2.971432, 30.433828], [0.054525, 2.971432, 38.524599], [0.054525, 2.971432, 46.61537]]}, "structure_after_relaxing_A": {"symbols": ["O", "O", "O", "O", "O", "O", "O", "O", "O", "O", "O", "O", "O", "O", "O", "O", "O", "O", "O", "O", "O", "O", "O", "O", "O", "O", "O", "O", "O", "O", "O", "O", "O", "Sn", "Sn", "Sn", "Sn", "Sn", "Sn", "Sn", "Sn", "Sn", "Sn", "Sn", "Pb", "Pb", "Pb", "Pb", "Pb", "Pb", "Pb", "Pb", "Pb", "Pb", "Pb", "O", "O", "O", "O", "O", "O", "O", "O", "O", "O", "O", "O", "O", "O", "O", "O", "O", "O", "O", "O", "O", "O", "O", "O", "O", "O", "O", "O", "O", "O", "O", "O", "O", "O", "O", "O", "O", "O", "O", "Sn", "Sn", "Sn", "Sn", "Sn", "Sn", "Sn", "Sn", "Sn", "Sn", "Sn", "Sn", "Sn", "Sr", "Sr", "Sr", "Pb", "Pb", "Pb", "Sr", "Sr", "Sr", "Sr", "Pb", "Pb", "Pb"], "cell": [[5.759, 0.0, 0.0], [0.0, 5.759, 0.0], [0.0, 0.0, 48.638063]], "positions": [[1.301163, 1.572648, 48.326405], [1.300225, 1.57681, 7.831419], [1.294137, 1.581297, 15.959701], [4.179725, 1.30269, 8.418077], [4.176163, 1.298453, 16.54179], [1.594947, 4.471821, 48.339099], [1.579275, 4.45631, 7.831419], [1.581483, 4.45739, 15.960545], [4.458775, 4.18219, 8.418077], [4.467497, 4.172708, 16.542273], [0.362374, 0.033849, 2.029737], [0.369822, 0.029134, 10.155935], [0.364429, 0.035886, 18.283488], [2.505466, 2.897999, 2.033476], [2.509678, 2.908634, 10.155935], [2.509112, 2.903278, 18.280437], [1.294732, 1.580714, 4.353072], [1.300225, 1.57681, 12.480451], [1.29979, 1.57635, 20.625274], [4.177178, 1.299993, 3.771297], [4.179725, 1.30269, 11.893793], [4.143513, 1.266379, 20.065364], [1.579685, 4.456117, 4.352942], [1.579275, 4.45631, 12.480451], [1.603685, 4.47856, 20.609135], [4.467217, 4.173101, 3.770453], [4.458775, 4.18219, 11.893793], [4.466985, 4.171574, 20.022019], [5.390354, 5.727801, 6.093653], [5.389178, 5.729866, 14.218309], [3.246942, 2.85283, 6.094007], [3.249322, 2.850366, 14.218309], [3.252438, 2.827023, 22.335549], [0.00564, -0.001974, -0.002294], [0.0, 0.0, 8.124748], [-0.000868, -0.000642, 16.250767], [2.8795, 2.8795, 8.124748], [2.880346, 2.87778, 16.249484], [-0.000737, -0.000152, 4.062008], [0.0, 0.0, 12.187122], [0.007284, -0.003717, 20.316159], [2.879925, 2.878224, 4.063399], [2.8795, 2.8795, 12.187122], [2.873376, 2.885293, 20.30984], [2.928414, 5.692615, 2.016966], [2.92934, 5.68951, 10.155935], [2.925189, 5.684625, 18.295461], [5.71304, 2.811244, 2.038325], [5.70916, 2.81001, 10.155935], [5.710965, 2.805961, 18.27663], [2.829074, 0.067459, 6.09392], [2.82966, 0.06949, 14.218309], [0.049051, 2.950142, 6.093206], [0.04984, 2.94899, 14.218309], [0.054029, 2.969687, 22.340307], [1.305968, 1.572355, 24.050468], [1.303756, 1.574948, 32.139252], [1.302629, 1.575396, 40.232062], [4.139377, 1.263274, 24.626847], [4.138451, 1.263147, 32.722725], [4.137412, 1.262551, 40.812853], [4.142505, 1.26755, 0.249131], [1.619465, 4.49426, 24.095324], [1.620549, 4.495853, 32.190318], [1.620569, 4.496081, 40.281438], [4.45481, 4.184217, 24.6764], [4.455244, 4.184052, 32.77379], [4.455822, 4.183193, 40.863146], [4.460321, 4.175658, 0.295654], [0.387345, 0.058146, 26.386052], [0.389606, 0.061549, 34.479214], [0.387513, 0.058041, 42.569536], [2.498995, 2.930439, 26.385216], [2.498141, 2.929211, 34.479214], [2.498335, 2.930246, 42.570165], [1.302664, 1.575952, 28.724006], [1.303756, 1.574948, 36.819176], [1.306176, 1.571065, 44.905073], [4.137695, 1.262568, 28.143734], [4.138451, 1.263147, 36.235703], [4.138668, 1.263769, 44.326855], [1.621423, 4.496634, 28.675135], [1.620549, 4.495853, 36.76811], [1.616761, 4.492624, 44.858943], [4.456742, 4.182814, 28.093341], [4.455244, 4.184052, 36.184637], [4.452522, 4.185437, 44.278225], [5.37181, 5.700689, 22.338914], [5.370788, 5.698673, 30.433063], [5.369394, 5.697451, 38.524599], [5.368914, 5.699089, 46.61462], [3.26006, 2.830172, 30.432871], [3.260859, 2.829789, 38.524599], [3.252417, 2.825275, 46.618193], [0.00097, -0.00081, 24.362685], [0.0, 0.0, 32.456521], [-0.000647, -1.9e-05, 40.547202], [2.879812, 2.878806, 24.361024], [2.8795, 2.8795, 32.456521], [2.879339, 2.879458, 40.547508], [2.872547, 2.885669, 0.004415], [-0.000188, 2.2e-05, 28.409384], [0.0, 0.0, 36.501907], [-0.000681, 8.5e-05, 44.591775], [2.879772, 2.879704, 28.408967], [2.8795, 2.8795, 36.501907], [2.878844, 2.878709, 44.593493], [2.903867, 5.630803, 26.385658], [2.904296, 5.630263, 34.479214], [2.902927, 5.630505, 42.56973], [5.705278, 2.788249, 26.385102], [5.704475, 2.787568, 34.479214], [5.704971, 2.789697, 42.570667], [2.858672, 0.128365, 22.343559], [2.854683, 0.128823, 30.432929], [2.854704, 0.128737, 38.524599], [2.856521, 0.129117, 46.609619], [0.054689, 2.970877, 30.432484], [0.054525, 2.971432, 38.524599], [0.055341, 2.973532, 46.614997]]}}, "run_times": ["r²SCAN relaxation of a strained layer in the DFT code, 4 runs (20 atoms): 30 to 63 s each on 16 vCPUs (AMD EPYC).", "r²SCAN bands and permittivity of a strained layer in the DFT code, 2 runs (20 atoms): 135 to 140 s each on 16 vCPUs (AMD EPYC, Intel Xeon).", "r²SCAN, HSE06, dielectric-dependent hybrid and spin–orbit levels of a strained layer in the DFT code, 2 runs (20 atoms): 162 to 191 s each on 16 vCPUs (AMD EPYC, Intel Xeon).", "r²SCAN relaxation of the superlattice (120 atoms): 154 s on 16 vCPUs (AMD EPYC)."]}